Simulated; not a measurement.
{"formula": "Cs2Ce2PaS6", "space_group": "C2/m", "property": "electric field gradients and quadrupole couplings", "method": {"name": "r²SCAN+rVV10", "program": "dft", "known_error": "In our tests on 74 crystals, none a known magnet or with a U, 83 quadrupole couplings lay typically 10% from the measured ones, but small ones can be far off, and in four salts with nearly degenerate d orbitals Fe's Mössbauer splittings were mostly 1.6 to 3 times too large."}, "notes": ["The gradients are for atoms at rest. Vzz is the tensor's principal value of largest size. A coupling is the size of eQVzz/h, for the isotope's tabulated quadrupole moment Q (Stone, IAEA, INDC(NDS)-0833, 2021). A site's number counts its element's sites in the structure's order.", "Spin–orbit coupling is left out, which can move the gradients at and beside Ce and Pa. In our tests it moved some heavy elements' by next to nothing, and Bi's in Bi₂Se₃ by over half.", "The gradients are those of the magnetic state, whose order, uneven filling of the orbitals or slight distortion can give a site a gradient or an asymmetry that the structure's symmetry forbids. Where it makes a site's atoms differ, the largest is given. An NQR line leaves out the hyperfine field of that order, which would split it.", "The remaining notes are on the crystal's structure and ground state.", "Few compounds of Pa have been made, so a missing competing phase is likelier than usual.", "r²SCAN leaves the 4f electron of trivalent Ce at the Fermi level, which can make an insulator a metal. A partly filled 4f shell has several states in r²SCAN, and a calculation can end in one that is up to 0.1 eV per atom above the lowest.", "A partly filled 5f shell has several states in r²SCAN, and a calculation can end in one that is up to 0.1 eV per atom above the lowest, with another gap and another ranking of the magnetic orders.", "r²SCAN puts the filled 5f levels of protactinium too high and the empty ones too low, so the real gap may be much wider than r²SCAN's.", "With spin–orbit coupling a gap in r²SCAN+rVV10 is usually too narrow, so it needn't be nearer the real one than the gap without.", "r²SCAN+rVV10 can choose the wrong magnetic order, or give one to a crystal that really has none."], "caution": "Some of these results are doubtful; see the notes after them.", "values": {"sites": {"Cs": {"Vzz_1e21_V_per_m2": -11.4, "asymmetry": 0.11, "isotope": "133Cs", "quadrupole_coupling_size_MHz": 0.947, "highest_NQR_line_MHz": 0.203}, "Ce": {"Vzz_1e21_V_per_m2": null}, "Pa": {"Vzz_1e21_V_per_m2": null}, "S1": {"Vzz_1e21_V_per_m2": -0.74, "asymmetry": 0.64, "Vzz_axis": "at 13° to its shortest bond (to Pa)", "isotope": "33S", "quadrupole_coupling_size_MHz": 1.24, "highest_NQR_line_MHz": 0.662}, "S2": {"Vzz_1e21_V_per_m2": 0.43, "asymmetry": 0.94, "Vzz_axis": "at 72° to its shortest bond (to Pa)", "isotope": "33S", "quadrupole_coupling_size_MHz": 0.724, "highest_NQR_line_MHz": 0.412}}}, "structure": {"cell": {"a": 7.258, "b": 12.505, "c": 8.497, "beta": 106.83}, "sites": [["Cs", "4g", 0, 0.1698, 0], ["Ce", "4h", 0, 0.3341, 0.5], ["Pa", "2c", 0, 0, 0.5], ["S", "4i", 0.2567, 0, 0.3186], ["S", "8j", 0.2211, 0.1614, 0.681]], "relaxed_in": "r²SCAN+rVV10", "starting_structure": "a calculated one from the Alexandria database"}, "ground_state": {"method": "r²SCAN+rVV10", "program": "dft", "energy_above_hull_meV_per_atom": 26, "magnetic_order": "ferromagnetic", "kind_of_order_is_decided_in_this_method": false}, "notes_on_the_results": {"notes": ["In 10²¹ V/m², Vzz comes out as +6.7 (asymmetry 0.06) at Ce and +14.3 (asymmetry 0.15) at Pa. That isn't given as a value, since the f shell may be partly filled, and this calculation can't be relied on for which of its orbitals are filled.", "By Löwdin's projections, S1's p orbital along the axis of Vzz holds 1.57 electrons, and the two across it 1.56 each on average; S2's p orbital along the axis of Vzz holds 1.56 electrons, and the two across it 1.56 each on average. These counts move charge from anions to cations, so they compare only between sites with like neighbours, and to about 0.03 electron. In our tests an imbalance of under 0.2 electron followed the gradient poorly.", "Where the asymmetry is near 1, Vzz's sign and axis say little.", "The remaining notes are on the crystal's structure and ground state.", "The ground state's moments on protactinium are the spins alone, without the orbital moments that spin–orbit coupling brings. The real moments on protactinium, and their order, may be quite different, or they may vanish.", "The magnetic order is undecided, since the lowest states are too close to rank with confidence.", "The magnetic order is in doubt, since the runs that ranked the orders may have filled the orbitals differently."]}, "run_times": {"this_property": ["r²SCAN+rVV10 single point with electric field gradients (11 atoms, 100 k-points, spin-polarised): 7.4 min on 16 vCPUs (Intel Xeon).", "r²SCAN+rVV10 single point (11 atoms, 100 k-points, spin-polarised): 7.1 min on 16 vCPUs (Intel Xeon).", "Together these used 3.9 vCPU-hours."]}}